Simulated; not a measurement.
{"formula": "SrCaAs2", "space_group": "P-62m", "property": "optical response and colour of a metal", "method": {"name": "r²SCAN+rVV10", "program": "dft", "known_error": "In our tests on 21 metals, its reflectance near 633 nm missed the measured one by 4 percentage points in the median, but by 19 to 28 in copper, TiN and AuAl₂, and in an earlier test by 38 in VN."}, "notes": ["The spectrum is that of independent particles, without local fields or spin–orbit coupling. The free electrons' damping isn't calculated, but taken as 0.1 eV. The transitions between bands are smeared by 0.1 eV, and their lifetimes, which would smooth peaks and dips, are left out.", "A reflectance is a flat surface's at normal incidence, and the colour is that of its mirror reflection in daylight. They and ε are means over polarisations. The film is free-standing and has that mean ε, and the sunlight is AM1.5G. The sphere is far smaller than the wavelength, and a value for a range is a mean over photon energy. The dip is the lowest clear local minimum from 390 to 750 nm, and its place is only rough."], "caution": "Some of these results are doubtful; see the notes after them.", "structure": {"cell": {"a": 8.085, "c": 6.009}, "sites": [["Sr", "3f", 0.3139, 0, 0], ["Ca", "3g", 0.6505, 0, 0.5], ["As", "2e", 0, 0, 0.2965], ["As", "4h", "1/3", "2/3", 0.2203]], "relaxed_in": "r²SCAN+rVV10", "starting_structure": "a calculated one from the Open Quantum Materials Database"}, "values": {"unscreened_plasma_energy_of_free_electrons_eV": null, "polarisation_of_plasmon_and_onset": "none, as they are those of the mean ε", "lowest_plasmon_eV": null, "interband_onset_eV": 1.65, "reflectance_percent": {"450 nm": 33, "550 nm": 37, "633 nm": 37, "650 nm": 36}, "permittivity_at_633_nm": {"ε1": 16, "ε2": 15}, "dip_in_reflectance": {"wavelength_nm": 460, "reflectance_percent": 33}, "interband_ε2": {"0.5 eV": 0.0, "0.75 eV": 0.0, "1 eV": 0.0, "1.25 eV": 0.57, "1.5 eV": 0.36, "2 eV": 16, "3 eV": 6.7, "5 eV": 8.3}, "colour_CIELAB": {"L*": 67, "a*": -1, "b*": 4, "C*": 4}, "sunlight_absorbed_by_an_opaque_piece_percent": 68, "daylight_through_a_10_nm_film_percent": 38, "width_of_hyperbolic_range_eV": 0.0, "absorption_of_a_small_sphere_in_water_um2_per_um3": {"400 to 700 nm": 5.6, "700 to 1350 nm": 0.22}, "mean_interband_ε2_from_800_to_2500_nm": 0.18}, "ground_state": {"method": "r²SCAN+rVV10", "program": "dft", "energy_above_hull_meV_per_atom": 40, "magnetic_order": "none"}, "notes_on_the_results": {"notes": ["In this method it is a semimetal, whose few free carriers depend on how the Fermi level is smeared. Their plasma energy comes out about 0.4 eV (0.2 across c and 0.6 along c), which is too rough to count as a value, and the plasmon gets none either.", "Up to 8 eV, the mean ε₂ of the transitions between bands has local peaks of 17 at 2.0 eV and 9.5 at 4.2 eV. It first reaches 1 at 1.65 eV.", "At 633 nm, by axis, ε is 8.5 + 0.82i across c and 31 + 44i along c. Depending on the polarisation, it reflects 24% across c and 62% along c, a contrast of 38 points.", "Between 0.5 and 5 eV, a small sphere of it in water absorbs with its most prominent peak at 2.88 eV, where its cross-section for each volume is 9.3 μm² per μm³ and ε is 0.73 + 11i for the polarisation that absorbs most. By 5 eV that cross-section has risen further, to 50. The sphere's plasmon needs ε₁ near −3.5 and a small ε₂.", "From 3.08 eV to 5.17 eV, ε₁ is negative for one polarisation and positive for another, and that is the widest of several such stretches. But to count as hyperbolic it has to be larger in size than ε₂ in both, and no such range is 0.05 eV wide. Within that stretch it comes nearest at 3.32 eV, where ε is 12 + 5.6i across c and −5.1 + 11i along c.", "The remaining notes are on the crystal's structure and ground state.", "The crystal lies 40 meV per atom above another structure of this formula, one from our own calculations in space group P6_3/mmc.", "The ground state's bands, in r²SCAN+rVV10, touch or overlap only slightly, and that functional can close a real gap."]}, "run_times": {"this_property": ["r²SCAN+rVV10 single point with independent-particle optics (12 atoms, 189 k-points, 123 empty bands): 64 min on 4 vCPUs (AMD EPYC)."]}}